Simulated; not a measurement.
{"formula": "Sc9Te2", "space_group": "Cmc2_1", "property": "surface energy and work function", "of": {"face": "(0 1 0)", "termination": "Sc, with Sc (out of 3 Sc) at 0.16 Å, 2 Sc (out of 3 Sc) at 0.56 Å and Sc at 1.44 Å beneath it as cut"}, "method": {"name": "r²SCAN on a slab", "program": "dft", "known_error": "In our r²SCAN tests on four faces of Fe and Ni, work functions were 0.25 to 1.0 eV too low, and Fe's mean surface energy matched measurement; other magnets' are untested."}, "notes": ["The slab was started in the crystal's magnetic order, and no other was tried at the face.", "The surface stress is rough: in our test on one face of a metal, it went from 0.8 to 1.9 N/m with the mesh and the thickness.", "The cut isn't flat, but goes round some atoms.", "The cut breaks 28.1 Sc–Sc (3.00 to 3.65 Å) and 8.9 Sc–Te (3.00 to 3.22 Å) bonds per nm², for the two new faces together.", "The slab is bare and stoichiometric. A learned potential (PET-OMat) chose its cut and starting positions, from which r²SCAN relaxed it. A reconstruction may have been missed, and no other thickness was tried.", "The values leave out spin–orbit coupling."], "caution": "The crystal's structure or ground state is in some doubt; see the notes after the results.", "values": {"surface_energy_J_per_m2": 1.18, "work_function_eV": 3.34, "tensile_surface_stress_averaged_over_directions_N_per_m": 0.9, "outer_atoms_move_out_from_slab_middle_A": {"Sc": -0.4}}, "structure": {"cell": {"a": 7.769, "b": 15.61, "c": 17.397}, "sites": [["Sc", "4a", 0, 0.0144, 0], ["Sc", "4a", 0, 0.068, 0.2078], ["Sc", "4a", 0, 0.1368, 0.768], ["Sc", "4a", 0, 0.1825, 0.3692], ["Sc", "4a", 0, 0.2251, 0.5907], ["Sc", "4a", 0, 0.2647, 0.0777], ["Sc", "4a", 0, 0.3254, 0.8626], ["Sc", "4a", 0, 0.3872, 0.3067], ["Sc", "4a", 0, 0.4234, 0.715], ["Sc", "4a", 0, 0.4755, 0.4862], ["Sc", "8b", 0.2176, 0.0117, 0.3446], ["Sc", "8b", 0.2179, 0.2384, 0.2321], ["Sc", "8b", 0.2191, 0.1744, 0.9248], ["Sc", "8b", 0.2189, 0.4259, 0.1514], ["Te", "8b", 0.2469, 0.3802, 0.59], ["Te", "8b", 0.2485, 0.3694, 0.9868]], "relaxed_in": "r²SCAN", "starting_structure": "a calculated one from the Materials Project", "slab": {"atoms": 88, "thickness_A": 15.6, "surface_cell": {"a": 7.77, "b": 17.4, "gamma": 90.0}}}, "ground_state": {"method": "r²SCAN", "program": "dft", "energy_above_hull_meV_per_atom": 1, "magnetic_order": "ferrimagnetic", "kind_of_order_is_decided_in_this_method": false}, "notes_on_the_results": {"notes": ["Another cut of this face gives 1.14 J/m², as the mean of its two sides.", "Another cut of this face gives 1.18 J/m², as the mean of its two sides.", "The remaining notes are on the crystal's structure and ground state.", "DFT often gives a metal weak moments that the real one lacks, so this one's may not be real."]}, "run_times": {"this_property": ["The learned potential PET-OMat, first guess at the structure, which DFT may not use (44 atoms): 12 s on 4 vCPUs (Intel Xeon).", "The learned potential PET-OMat, screening and relaxations of candidate slabs, 3 runs (at most 96 atoms): from 1.7 min (1 face) to 3.5 min (7 faces) on 16 vCPUs (AMD EPYC), summing to 7.0 min.", "r²SCAN relaxation in a fixed cell (44 atoms, 25 k-points, spin-polarised, cell with vacuum, 5 steps): 6.8 min on 16 vCPUs (AMD EPYC).", "r²SCAN relaxation in a fixed cell, 5 runs (88 atoms, spin-polarised, cell with vacuum): from 14 min (10 k-points, 5 steps) to 28 min (15 k-points, 10 steps) on 32 vCPUs (AMD EPYC), summing to 1.7 h.", "r²SCAN single point, 2 runs (44 atoms, spin-polarised): 9.0 min (49 k-points, cell with vacuum) and 12 min (196 k-points) on 16 vCPUs (AMD EPYC).", "r²SCAN single point, 7 runs (spin-polarised): from 9.7 min (44 atoms, 210 k-points) to 18 min (88 atoms, 28 k-points, cell with vacuum) on 32 vCPUs (AMD EPYC), summing to 92 min.", "Together these used 112 vCPU-hours.", "These runs were for 6 cuts of its faces together."]}}